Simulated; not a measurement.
{"formula": "In2GeS4", "space_group": "C2/m", "property": "Seebeck coefficient against doping and temperature", "of": {"carriers": "electrons"}, "method": {"name": "Boltzmann equation at a constant relaxation time, on HSE06's bands with spin–orbit coupling, as our own script fitted them to its levels and r²SCAN's", "program": "The DFT code and BoltzTraP2 26.3.1", "known_error": "In our tests on 16 doped crystals with gaps under 1 eV in r²SCAN, it missed 66 measured coefficients by 20 μV/K in the median, and nine in ten by under 70."}, "notes": ["BoltzTraP2 interpolated the bands from 595 k-points that symmetry leaves distinct, and misses further points near the edges by about 1 meV.", "Each mass is that of one parabolic band with as many electrons and the same conductivity or Seebeck coefficient.", "The values without an axis are for grains of all orientations side by side. In so low a symmetry the axes are the conductivity's principal ones, which are found anew at each doping and temperature.", "While one sign of carrier conducts, the coefficient depends on how the relaxation time changes with energy, and not on its length. The second set of values has scattering in proportion to the density of states, which in doped crystals missed measurements by more, nearly always falling short, and sometimes had the wrong sign.", "The highest power factor is sought among the dopings of 10¹⁷ to 10²¹ per cm³ that give the coefficient the carriers' own sign, and leave the Fermi level within 0.5 eV of the gap.", "Doping only moves the Fermi level in the static crystal's bands, which is crude at 10²¹ per cm³. Phonon drag and polarons are left out, and whether the crystal can be so doped or so heated isn't calculated."], "caution": "Some of these results are doubtful; see the notes after them.", "structure": {"cell": {"a": 13.735, "b": 3.85, "c": 6.51, "beta": 114.57}, "sites": [["In", "4i", 0.2741, 0, 0.2865], ["Ge", "2a", 0, 0, 0], ["S", "4i", 0.1263, 0, 0.4474], ["S", "4i", 0.3612, 0, 0.007]], "relaxed_in": "r²SCAN", "starting_structure": "a calculated one from the Alexandria database"}, "values": {"net_doping_per_cm3": [1e+18, 1e+19, 1e+20, 1e+21], "seebeck_coefficient_microvolt_per_K": {"300 K": [-437, -250, -113, -30], "600 K": [-561, -365, -188, -59], "900 K": [-613, -427, -239, -85]}, "seebeck_coefficient_with_scattering_by_density_of_states_microvolt_per_K": {"300 K": [-350, -162, -50, -15], "600 K": [-467, -273, -116, -32], "900 K": [-536, -345, -168, -48]}, "seebeck_coefficient_by_axis_microvolt_per_K": {"best conducting": {"300 K": [-426, -238, -101, -23], "600 K": [-545, -349, -174, -47], "900 K": [-595, -411, -223, -89]}, "second": {"300 K": [-452, -266, -123, -33], "600 K": [-576, -380, -198, -62], "900 K": [-619, -438, -248, -72]}, "third": {"300 K": [-444, -258, -121, -36], "600 K": [-573, -378, -199, -68], "900 K": [-634, -441, -252, -95]}}, "conductivity_over_relaxation_time_1e18_per_ohm_m_s": {"300 K": [0.1, 0.97, 8.0, 60], "600 K": [0.081, 0.81, 7.4, 59], "900 K": [0.074, 0.72, 6.9, 57]}, "conductivity_over_relaxation_time_by_axis_1e18_per_ohm_m_s": {"best conducting": {"300 K": [0.15, 1.5, 11, 66], "600 K": [0.11, 1.1, 9.7, 63], "900 K": [0.095, 0.92, 8.6, 61]}, "second": {"300 K": [0.079, 0.79, 7.5, 63], "600 K": [0.074, 0.74, 7.2, 63], "900 K": [0.071, 0.7, 6.9, 60]}, "third": {"300 K": [0.065, 0.64, 5.7, 52], "600 K": [0.058, 0.57, 5.5, 51], "900 K": [0.055, 0.55, 5.4, 50]}}, "undoped_seebeck_coefficient_microvolt_per_K": {"600 K": -147, "900 K": -92}, "undoped_seebeck_coefficient_with_scattering_by_density_of_states_microvolt_per_K": {"600 K": -570, "900 K": -354}, "undoped_seebeck_coefficient_by_axis_microvolt_per_K": {"best conducting": {"600 K": -114, "900 K": -42}, "second": {"600 K": 88, "900 K": 57}, "third": {"600 K": -779, "900 K": -548}}, "undoped_conductivity_over_relaxation_time_1e18_per_ohm_m_s": {"600 K": 0.00016, "900 K": 0.012}, "undoped_conductivity_over_relaxation_time_by_axis_1e18_per_ohm_m_s": {"best conducting": {"600 K": 0.00022, "900 K": 0.016}, "second": {"600 K": 0.00017, "900 K": 0.014}, "third": {"600 K": 7.6e-05, "900 K": 0.0063}}, "undoped_carriers_of_each_sign_per_cm3": {"600 K": 1100000000000000.0, "900 K": 9.5e+16}, "fermi_level_above_the_conduction_band_bottom_eV": {"300 K": [-0.06, 0.0, 0.1, 0.35], "600 K": [-0.2, -0.07, 0.07, 0.35], "900 K": [-0.36, -0.18, 0.02, 0.34]}, "conductivity_mass_in_electron_masses": {"300 K": [0.28, 0.29, 0.35, 0.47], "600 K": [0.35, 0.35, 0.38, 0.48], "900 K": [0.39, 0.39, 0.41, 0.49]}, "seebeck_mass_in_electron_masses": {"300 K": [0.64, 0.68, 0.9, 1.0], "600 K": [0.84, 0.85, 0.93, 0.99], "900 K": [0.92, 0.93, 0.96, 0.99]}, "highest_power_factor_over_relaxation_time_1e10_W_per_m_K2_s": {"300 K": 10, "600 K": 29, "900 K": 49}, "doping_at_that_power_factor_per_cm3": {"300 K": 1e+20, "600 K": 2e+20, "900 K": 4e+20}, "seebeck_coefficient_at_that_power_factor_microvolt_per_K": {"300 K": -106, "600 K": -133, "900 K": -144}, "gap_of_these_bands_eV": 1.15}, "ground_state": {"method": "r²SCAN", "program": "dft", "energy_above_hull_meV_per_atom": 80, "magnetic_order": "none"}, "notes_on_the_results": {"notes": ["The bands are r²SCAN's, corrected by a fit to HSE06's own levels at 55 k-points. Near the edges the fit misses a point that is left out of it by about 3 meV, on average.", "The bands have a gap of 1.15 eV, against a gap of 0.78 eV in r²SCAN with spin–orbit coupling.", "Within 0.3 eV of their bottom, the conduction bands have minima at the zone-boundary point k = (0.5, 0.5, −0.5) (2 valleys) and at a point near k = (0.25, 0, −0.03) (2 valleys, 0.07 eV higher). Here k is in the reciprocal axes of the conventional cell. Valleys with a barrier of under 15 meV between them count as one.", "The undoped crystal's own electrons and holes change the coefficient by 10 μV/K or more up to 10¹⁸ per cm³ at 900 K, and the second set's often at heavier doping and lower temperature too. Those values hang on the gap, and on giving electrons and holes the same relaxation time.", "The undoped values hang on the gap, and the coefficient above all on the assumption that electrons and holes have the same relaxation time. At 600 and 900 K they hold only for a perfect crystal, since a real one's defects can outnumber so few carriers. At 600 K the coefficient can be tens of μV/K off, since the sums count no state over 18 kT from the Fermi level. At 300 K the gap is too wide for the sums to give them.", "The remaining notes are on the crystal's structure and ground state.", "Another structure of this formula, one built by analogy with a form of PbIn₂S₄, in space group Pnma, lies 38 meV per atom below the crystal.", "At its size, the gap in r²SCAN is typically 20 to 40% too narrow, by our tests, and can be under half the real one."]}, "run_times": {"this_property": ["r²SCAN+SOC single point with band energies, 8 runs (7 atoms, 135 k-points): from 6 s (bands at 4 k-points) to 48 s (bands at 133 k-points) on 16 vCPUs, summing to 2.2 min.", "Gaussian-process model of a hybrid's correction to the bands, 3 runs: 1 to 2 s each on 4 vCPUs, summing to 5 s.", "HSE06+SOC single point with band energies, 2 runs (7 atoms, 45 k-points, light settings): 35 s (bands at 18 k-points) and 1.8 min (bands at 22 k-points) on 16 vCPUs.", "BoltzTraP2, band interpolation and Boltzmann transport (7 atoms, 3 bands, 595 irreducible k-points): 9 s on 4 vCPUs (AMD EPYC).", "BoltzTraP2, band interpolation and search for valleys (7 atoms, 3 bands, 595 irreducible k-points): 8 s on 4 vCPUs (AMD EPYC).", "Together these used 75 vCPU-minutes."]}}